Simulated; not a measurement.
{"formula": "Ca10Al3Ti4Ta3Si10O50", "space_group": "P-1", "property": "band gap", "method": {"name": "HSE06, without phonons or spin–orbit coupling, but for the values that name the coupling", "program": "dft"}, "notes": ["Whether the gap is direct is left open, since the calculated cell is nearly 5 copies of a smaller one, whose bands it folds together.", "The change that spin–orbit coupling makes to the gap is from HSE06 made self-consistent with it."], "structure": {"cell": {"a": 5.409, "b": 7.037, "c": 24.905, "alpha": 84.65, "beta": 86.01, "gamma": 76.53}, "sites": [["Ca", "2i", 0.058, 0.9152, 0.1326], ["Ca", "2i", 0.1425, 0.4835, 0.266], ["Ca", "2i", 0.2638, 0.2863, 0.5348], ["Ca", "2i", 0.3363, 0.9059, 0.667], ["Ca", "2i", 0.457, 0.7134, 0.9324], ["Al", "1a", 0, 0, 0], ["Al", "2i", 0.3977, 0.8005, 0.7995], ["Ti", "2i", 0.1988, 0.9034, 0.3991], ["Ti", "2i", 0.2006, 0.401, 0.401], ["Ta", "1c", 0, 0.5, 0], ["Ta", "2i", 0.4009, 0.2988, 0.8005], ["Si", "2i", 0.0508, 0.3781, 0.1376], ["Si", "2i", 0.1523, 0.0199, 0.2634], ["Si", "2i", 0.2451, 0.788, 0.5357], ["Si", "2i", 0.353, 0.4145, 0.663], ["Si", "2i", 0.4495, 0.1774, 0.9378], ["O", "2i", 0.0316, 0.6565, 0.5364], ["O", "2i", 0.0402, 0.4384, 0.8234], ["O", "2i", 0.0839, 0.5656, 0.6486], ["O", "2i", 0.1003, 0.7423, 0.9872], ["O", "2i", 0.0992, 0.9213, 0.3241], ["O", "2i", 0.1057, 0.4758, 0.0765], ["O", "2i", 0.1016, 0.664, 0.4135], ["O", "2i", 0.117, 0.833, 0.7516], ["O", "2i", 0.158, 0.9615, 0.5772], ["O", "2i", 0.1715, 0.7432, 0.862], ["O", "2i", 0.2268, 0.0568, 0.9378], ["O", "2i", 0.2423, 0.8387, 0.2232], ["O", "2i", 0.2815, 0.9696, 0.0478], ["O", "2i", 0.2926, 0.3203, 0.7239], ["O", "2i", 0.3014, 0.1376, 0.3862], ["O", "2i", 0.3009, 0.8853, 0.4754], ["O", "2i", 0.2991, 0.0573, 0.8132], ["O", "2i", 0.3201, 0.2321, 0.1522], ["O", "2i", 0.3591, 0.3607, 0.9768], ["O", "2i", 0.3744, 0.1423, 0.2622], ["O", "2i", 0.4318, 0.4568, 0.3367], ["O", "2i", 0.4406, 0.2371, 0.6232], ["O", "2i", 0.4841, 0.3626, 0.4498], ["O", "2i", 0.4946, 0.724, 0.1232], ["O", "2i", 0.4971, 0.5425, 0.787]], "relaxed_in": "r²SCAN", "starting_structure": "a calculated one from the Materials Project"}, "values": {"band_gap_eV": 4.62, "gap_type": null, "least_direct_gap_eV": null, "band_gap_with_spin_orbit_eV": 4.62}, "ground_state": {"method": "r²SCAN", "program": "dft", "energy_above_hull_meV_per_atom": 3, "band_gap_eV": 3.41, "band_gap_with_spin_orbit_eV": 3.41, "magnetic_order": "none"}, "notes_on_the_results": {"on_the_method": {"known_error": "In our tests on 35 oxides of early transition metals to which it gave over 4 eV, HSE06's gap was always wider than the measured one, mostly an edge of absorption, by 1.0 eV on average."}}, "run_times": {"this_property": ["HSE06 single point with band energies, 2 runs (80 atoms, 9 k-points): 39 s (bands at 2 k-points) and 58 s (bands at 9 k-points) on 32 vCPUs (AMD EPYC).", "HSE06+SOC single point with band energies (80 atoms, 9 k-points, bands at 2 k-points): 18 min on 32 vCPUs (AMD EPYC).", "Together these used 11 vCPU-hours."]}}